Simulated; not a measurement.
{"formula": "Bi3SbTe6", "space_group": "P2_1/m", "property": "Bader charges", "method": {"name": "r²SCAN+rVV10, with Bader's analysis of the density", "program": "our DFT code", "known_error": "In our tests on over 100 crystals, our DFT code's and VASP's mean charges of an element differed by 0.01 e in the median, and by about 0.3 e at most, in perchlorates, where our DFT code's match a calculation with all the electrons."}, "notes": ["Sites are numbered by element in the order of the structure's list, and are given only where an element's atoms differ by 0.05 e or more.", "A Bader charge is not an oxidation state: in a salt it's usually smaller, and in an alloy it also counts how the atoms share the space.", "Our own script averages the atoms' charges, and gives any maximum of the density on a bond between two like atoms of a non-metal or metalloid to those atoms.", "The values leave out spin–orbit coupling.", "The remaining notes are on the crystal's structure and ground state.", "The ground state's band edges weren't searched for again with spin–orbit coupling, so its gap with that may be too wide. The ground state's two gaps alone don't show whether spin–orbit coupling has inverted the bands.", "Without spin–orbit coupling, the gap in r²SCAN+rVV10 of a compound of Pb, Bi or Po can be far wider than the real one, as it is in PbTe and Bi₂Te₃.", "With spin–orbit coupling a gap in r²SCAN+rVV10 is usually too narrow, unless the bands are inverted, so it needn't be nearer the real one than the gap without."], "values": {"mean_charges_e": {"Bi": 0.78, "Sb": 0.59, "Te": -0.49}, "charges_of_unlike_sites_e": {"Bi1": 0.71, "Bi2": 0.79, "Bi3": 0.83, "Te1": -0.43, "Te2": -0.48, "Te3": -0.53, "Te4": -0.59, "Te5": -0.42, "Te6": -0.47}, "mean_basin_volumes_Å3": {"Bi": 27.6, "Sb": 28.5, "Te": 40.8}}, "structure": {"cell": {"a": 13.019, "b": 4.34, "c": 13.323, "beta": 109.01}, "sites": [["Bi", "2e", 0.0502, 0.25, 0.3321], ["Bi", "2e", 0.424, 0.25, 0.8574], ["Bi", "2e", 0.6513, 0.25, 0.5651], ["Sb", "2e", 0.816, 0.25, 0.0295], ["Te", "2e", 0.0264, 0.25, 0.8834], ["Te", "2e", 0.2411, 0.25, 0.2613], ["Te", "2e", 0.388, 0.25, 0.0692], ["Te", "2e", 0.4337, 0.25, 0.6124], ["Te", "2e", 0.7548, 0.25, 0.2152], ["Te", "2e", 0.8688, 0.25, 0.5078]], "relaxed_in": "r²SCAN+rVV10", "starting_structure": "a calculated one from the Alexandria database"}, "ground_state": {"method": "r²SCAN+rVV10", "program": "our DFT code", "energy_above_hull_meV_per_atom": 43, "magnetic_order": "none"}, "run_times": {"this_property": ["Our DFT code, r²SCAN+rVV10 single point with Bader charges (20 atoms, 56 k-points): 23 s on 16 vCPUs (AMD EPYC)."]}}